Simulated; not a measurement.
{"formula": "GeO2", "space_group": "P3_121", "property": "relaxed structure and ground state", "method": {"name": "rVV10", "program": "VASP 6.6.1", "in_general": "The crystal is relaxed with density functional theory in VASP, a plane-wave PAW code, using rVV10, a nonlocal van der Waals functional, with spin. DFT starts from a learned potential's guess (PET-MAD or PET-OMat) where that lies near the starting structure, and from the starting structure too where the guess goes far. A few collinear magnetic orders are tried wherever a moment survives, and the relaxation keeps the starting symmetry unless such an order lowers it. All this is at 0 K, for perfectly ordered crystals, without zero-point energy, spin–orbit coupling or a Hubbard U. VASP gives the energies, forces and stresses, and our own optimiser moves the atoms and the cell, with the stress corrected for the finite cutoff."}, "values": {"volume_Å3_per_atom": 13.75, "density_g_per_cm3": 4.21, "formation_energy_eV_per_atom": -1.645, "band_gap_eV": 2.83, "least_direct_gap_eV": 2.88, "magnetic_order": "none"}, "structure": {"cell": {"a": 4.984, "c": 5.75}, "sites": [["Ge", "3a", 0.4459, 0, "1/3"], ["O", "6c", 0.0763, 0.6885, 0.4171]], "relaxed_in": "rVV10", "starting_structure": "a measured one from the Crystallography Open Database", "before_relaxation": {"space_group": "P3_121", "cell": {"a": 4.989, "c": 5.653}, "sites": [["Ge", "3a", 0.4512, 0, "1/3"], ["O", "6c", 0.0952, 0.6978, 0.4238]]}}, "measured": ["Measured at 298 K: a = 4.989 Å and c = 5.653 Å (Lignie et al., Journal of Applied Crystallography, 2012; COD 2300365). The relaxed volume is 1.5% larger. In the measured cell, the relaxed fractional coordinates put every atom within 0.09 Å of its measured place."], "notes_on_the_results": {"notes": ["Relaxed GeO₂: space group P3_121, 9 atoms in the primitive cell, 13.75 Å³ per atom, 4.21 g/cm³", "Neighbours: Ge has 4 O (2 at 1.78 and 2 at 1.79 Å) [GeO₄ tetrahedron, angles 105 to 115°]. O has 2 Ge at 1.78 and 1.79 Å (126° apart). The shortest Ge–Ge distance is 3.18 Å.", "Formation energy: −1.645 eV per atom, from Ge (space group Fd-3m) and O₂ molecules.", "Magnetism: no moments survive from a start with parallel spins.", "Band gap (rVV10): 2.83 eV, indirect, from a point near k = (0.35, 0, 0.08) to Γ. The least direct gap is 2.88 eV, at Γ. Here k is in the reciprocal axes of the conventional cell."]}, "run_times": {"this_calculation": ["VASP, rVV10 single point, 2 runs (9 atoms): 54 s (180 k-points) and 57 s (4×4×4 k-mesh, spin-polarised, light settings) on 16 vCPUs.", "The learned potential PET-OMat, finite-difference Hessian to precondition DFT's relaxation (9 atoms): 11 s on 4 vCPUs (AMD EPYC).", "VASP, rVV10 relaxation (9 atoms, 4×4×4 k-mesh, 4 steps): 1.9 min on 16 vCPUs (AMD EPYC).", "VASP, rVV10 single point with band energies (9 atoms, 100 k-points, bands at 127 k-points): 2.0 min on 16 vCPUs (Intel Xeon).", "Together these used 92 vCPU-minutes."]}}